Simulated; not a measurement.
{"formula": "Cd2SeS", "space_group": "I-42d", "property": "effective masses", "method": {"name": "r²SCAN+rVV10 without spin–orbit coupling or phonons, as the bare bands' conductivity masses, averaged over each edge's carriers at 300 K", "program": "The DFT code and BoltzTraP2 26.3.1", "known_error": "In our tests against HSE06 with spin–orbit coupling, r²SCAN's mean masses were 8% off for the electrons of 12 semiconductors and 13% off for the holes of nine, which were mostly too light."}, "notes": ["The distance to the next band is the least at one k-point, among the states within 0.1 eV of the edge.", "The remaining notes are on the crystal's structure and ground state.", "The gap in r²SCAN+rVV10 is typically 20 to 30% too narrow, by our tests."], "structure": {"cell": {"a": 5.976, "c": 11.94}, "sites": [["Cd", "8d", 0.2646, 0.25, 0.125], ["Se", "4a", 0, 0, 0], ["S", "4b", 0, 0, 0.5]], "relaxed_in": "r²SCAN+rVV10", "starting_structure": "a calculated one from the Alexandria database"}, "values": {"electron_mass_mₑ": 0.13, "electron_density_of_states_mass_mₑ": 0.12, "effective_density_of_conduction_states_at_300_K_per_cm3": 1.1e+18, "conduction_bottom_at": "Γ", "distance_to_the_next_conduction_band_eV": 2.23, "hole_mass_mₑ": 0.82, "hole_density_of_states_mass_mₑ": 1.5, "effective_density_of_valence_states_at_300_K_per_cm3": 4.7e+19, "valence_top_at": "Γ", "distance_to_the_next_valence_band_eV": 0.0}, "ground_state": {"method": "r²SCAN+rVV10", "program": "dft", "energy_above_hull_meV_per_atom": 4, "magnetic_order": "none"}, "run_times": {"this_property": ["r²SCAN+rVV10 single point with band energies (8 atoms, 75 k-points, bands at 30 k-points): 18 s on 4 vCPUs (AMD EPYC).", "r²SCAN+rVV10 single point with band energies, 5 runs (8 atoms, 75 k-points): from 11 s (bands at 112 k-points) to 18 s (bands at 320 k-points) on 16 vCPUs (AMD EPYC), summing to 75 s.", "BoltzTraP2, band interpolation and Boltzmann transport (8 atoms, 4 bands, 623 irreducible k-points): 19 s on 4 vCPUs (Intel Xeon).", "Together these used 22 vCPU-minutes."]}}